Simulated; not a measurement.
{"material": "amorphous As₂₄Se₅₃Te₂₃", "family": "selector and phase-change alloys", "design": {"base": "Se", "second": "As", "second_percent": 24, "third": "Te", "third_percent": 23, "fourth": null, "fourth_percent": 0}, "nominal_atomic_percent": {"As": 24.0, "Se": 53.0, "Te": 23.0}, "method": "One cell of this glass, which learned potentials quenched from the melt and DFT then relaxed. One cell's values scatter about the glass's. The melts were cooled under a load, which was chosen to bring six trial glasses near their measured densities. So fast a quench leaves more disorder than a real glass has, and the composition may really crystallise or unmix. VASP then calculated the cells in r²SCAN+rVV10 at one k-point, without spin. A cell counts as relaxed if no force is over 0.15 eV/Å. A learned potential proposes how the ions follow a strain or a field, and directions in which it slides are pinned. That can leave one cell's modulus a fifth too high. The moduli are Voigt's averages, an upper bound. Neighbours are counted within 0.4 Å of the sum of their covalent radii but not across four-membered rings, and their means are over the atoms. The mean bond length averages each kind of bond's median. The formation energy is from the elements' crystals and molecules, whose runs had their own cutoff and k-meshes, with no correction. The electrons' responses are plain r²SCAN's. The spectrum is of independent electrons on a finer mesh, with the empty bands raised by HSE06's shift. Tauc's line is fitted where α is 100,000 to 400,000 per cm. The index is at 1550 nm, from that spectrum alone. The index leaves out the defects' absorption, below the Tauc gap or under 0.25 eV in r²SCAN. A nearly gapless cell's index can be a fifth from the others'.", "check_against_measurements": {"summary": "Against measurements on chalcogenide films and glasses, this method's mean error, and its root-mean-square error in a change, were: density 3% low and 4% (32 cases, and 1 with no value); Young's modulus 14% low and 20% (32 cases); index 7% high and 11% (18 cases); dielectric constant κ 4% high and 24% (8 cases, and 2 with no value); Tauc gap 22% low and 29% (27 cases). Over amorphous materials of all sorts, they were 1% high and 2% for 50 bond lengths, and 1% high and 13% for 53 coordination numbers. Between like materials the Tauc gap did no better than predicting no change. There were too few cases to judge dielectric constant κ. No formation energy or thermal conductivity was compared.", "properties": {"density": {"bar": "met", "least_change_taken_as_resolved": "10%"}, "Young's modulus": {"bar": "missed, with an error in a change of 20%, against a bar of 13% and 44% for predicting no change", "least_change_taken_as_resolved": "22%"}, "refractive index": {"bar": "missed, with an error in a change of 11%, against a bar of 3.5% and 22% for predicting no change", "least_change_taken_as_resolved": "13%"}, "mean bond length": {"bar": "missed, with an error in a change of 2.7% among films, against a bar of 2% and 22% for predicting no change", "least_change_taken_as_resolved": "4%"}, "mean coordination number": {"bar": "missed, with an error in a change of 13% (15% among films), against a bar of 10% and 69% for predicting no change", "least_change_taken_as_resolved": "17%"}}, "failed": {"Tauc gap, between like materials": "an error in a change of 29%, against a bar of 9% and 24% for predicting no change"}}, "atoms_in_the_cell": {"As": 24, "Se": 53, "Te": 23}, "density_g_per_cm3": 4.771, "youngs_modulus_gpa": 13.532, "mean_coordination": 2.32, "mean_bond_length_angstrom": 2.503, "formation_energy_ev_per_atom": 0.025, "refractive_index": 3.343, "tauc_gap_ev": 1.153, "bulk_modulus_gpa": 14.625, "shear_modulus_gpa": 5.027, "hse06_gap_between_levels_at_gamma_ev": 0.367, "failures": ["It gave no response to a field. Its gap in r²SCAN is under 0.25 eV, which is too narrow for a finite field."], "structure_from_the_learned_potential": {"cubic_cell_side_angstrom": 14.522, "positions_angstrom": {"As": [[11.641, 3.404, 10.674], [1.368, 0.105, 6.47], [11.252, 3.815, 3.219], [3.057, 12.412, 2.736], [8.005, 8.19, 10.41], [6.877, 13.075, 5.251], [3.67, 6.939, 12.025], [8.846, 14.106, 8.094], [8.969, 5.219, 12.43], [13.345, 0.134, 13.379], [5.976, 4.356, 14.435], [4.523, 8.711, 4.456], [12.59, 9.271, 2.4], [2.112, 0.129, 12.385], [11.071, 5.293, 6.261], [7.68, 9.326, 13.471], [2.389, 11.374, 6.278], [2.519, 9.616, 10.411], [8.213, 1.338, 1.174], [5.506, 14.092, 0.095], [5.079, 9.046, 7.87], [4.371, 0.26, 9.968], [0.502, 5.305, 12.188], [12.44, 8.497, 7.574]], "Se": [[4.388, 0.672, 1.911], [6.848, 12.896, 7.62], [7.815, 1.806, 7.537], [3.163, 7.436, 9.636], [6.733, 10.955, 11.931], [9.594, 5.172, 4.339], [12.817, 5.545, 13.152], [14.42, 5.615, 9.905], [11.687, 10.683, 6.828], [4.559, 11.109, 1.419], [12.174, 5.815, 2.175], [0.29, 8.751, 7.317], [8.603, 6.582, 1.242], [2.075, 10.528, 4.027], [3.966, 10.915, 9.001], [6.548, 7.165, 4.33], [0.111, 8.413, 1.466], [6.557, 4.973, 12.171], [4.911, 4.468, 5.182], [9.433, 3.052, 11.528], [4.22, 2.082, 8.376], [12.086, 7.379, 5.489], [11.069, 2.319, 8.559], [1.377, 4.333, 7.106], [8.467, 9.705, 8.574], [7.192, 13.733, 1.801], [13.726, 4.814, 0.744], [0.294, 1.739, 12.382], [0.658, 0.649, 4.169], [13.457, 11.133, 3.679], [10.112, 0.09, 0.382], [12.615, 3.723, 5.223], [11.739, 14.41, 11.527], [8.529, 10.873, 0.576], [9.143, 4.457, 0.274], [3.14, 6.67, 2.787], [3.471, 13.562, 6.03], [3.509, 7.831, 6.445], [11.774, 10.316, 0.323], [5.599, 10.405, 5.89], [2.128, 13.865, 10.05], [1.462, 7.413, 12.89], [1.408, 12.648, 1.011], [3.597, 4.515, 14.001], [0.238, 12.538, 6.773], [2.343, 1.391, 1.015], [6.857, 1.351, 13.626], [9.652, 8.777, 12.076], [8.817, 6.073, 9.576], [4.561, 8.961, 12.827], [0.3, 9.935, 9.423], [9.463, 1.295, 4.049], [3.906, 1.674, 11.898]], "Te": [[7.565, 6.953, 6.681], [8.951, 12.303, 11.803], [9.422, 12.728, 4.499], [2.768, 3.961, 1.839], [10.459, 11.235, 9.103], [11.678, 5.966, 9.889], [11.908, 1.941, 0.154], [12.243, 13.02, 2.434], [13.417, 1.451, 8.251], [2.695, 10.95, 13.951], [0.267, 11.557, 12.227], [12.638, 0.366, 4.418], [5.98, 4.769, 7.52], [6.024, 6.762, 1.039], [8.03, 0.041, 10.571], [13.165, 13.52, 9.604], [7.208, 1.312, 5.11], [2.672, 3.152, 5.32], [7.733, 9.382, 2.608], [9.603, 9.947, 4.673], [13.275, 9.424, 13.0], [2.259, 3.406, 9.422], [0.811, 7.088, 3.579]]}}, "structure_relaxed_by_dft": {"cubic_cell_side_angstrom": 14.588, "positions_angstrom": {"As": [[11.674, 3.585, 10.614], [1.323, 0.105, 6.2], [11.172, 3.71, 3.163], [3.473, 12.032, 2.686], [7.776, 8.329, 10.459], [6.77, 13.11, 5.477], [3.496, 6.992, 11.88], [8.849, 14.264, 8.183], [8.918, 5.302, 12.412], [13.525, 0.244, 13.613], [5.931, 4.349, 14.378], [4.096, 8.774, 4.25], [12.529, 9.145, 2.41], [1.937, 14.5, 12.175], [11.01, 5.259, 6.184], [7.537, 9.638, 13.58], [2.358, 11.424, 6.24], [2.436, 9.776, 10.321], [8.562, 1.24, 1.422], [5.914, 14.039, 0.146], [5.137, 9.426, 7.664], [4.628, 0.307, 10.216], [0.274, 5.355, 11.968], [12.53, 8.54, 7.562]], "Se": [[4.585, 0.501, 1.888], [6.757, 13.176, 7.86], [8.047, 1.975, 7.638], [3.121, 7.595, 9.547], [6.772, 11.339, 12.038], [9.638, 5.31, 4.175], [12.694, 5.615, 13.021], [14.246, 5.735, 9.709], [11.617, 10.67, 6.873], [4.627, 10.458, 1.23], [12.126, 5.671, 1.995], [0.307, 8.923, 7.227], [8.629, 6.616, 1.01], [2.054, 10.326, 3.886], [3.838, 11.137, 8.864], [6.426, 7.26, 4.185], [14.499, 8.211, 1.415], [6.496, 5.158, 12.167], [4.942, 4.792, 5.418], [9.438, 3.173, 11.412], [4.944, 2.644, 9.426], [12.016, 7.384, 5.512], [11.444, 2.391, 8.48], [1.749, 3.993, 7.584], [8.218, 9.999, 8.726], [7.342, 13.892, 2.159], [13.675, 4.738, 0.468], [0.469, 1.791, 12.597], [0.538, 0.642, 3.953], [13.486, 10.923, 3.808], [10.482, 14.542, 0.66], [12.551, 3.664, 5.148], [11.885, 0.003, 11.789], [8.604, 11.088, 0.603], [9.032, 4.437, 0.124], [3.015, 6.784, 3.083], [3.408, 13.535, 5.701], [3.523, 8.03, 6.481], [11.72, 10.198, 0.309], [5.495, 10.714, 5.649], [2.296, 14.438, 9.782], [1.256, 7.464, 12.695], [1.719, 12.484, 1.103], [3.525, 4.622, 13.946], [0.228, 12.6, 6.615], [2.508, 1.159, 0.924], [7.281, 1.191, 13.799], [9.394, 8.826, 12.167], [8.676, 6.274, 9.575], [4.34, 9.055, 12.728], [0.219, 10.041, 9.35], [9.601, 1.238, 4.168], [4.088, 0.939, 12.509]], "Te": [[7.719, 7.338, 6.363], [9.082, 12.491, 11.925], [9.346, 12.688, 4.794], [2.636, 3.628, 1.522], [10.394, 11.24, 9.138], [11.564, 6.13, 9.786], [12.127, 2.019, 0.392], [12.222, 12.822, 2.533], [13.804, 1.515, 8.625], [2.401, 10.297, 14.354], [0.313, 11.503, 12.519], [12.63, 0.271, 4.376], [6.424, 5.169, 7.531], [6.042, 6.696, 1.047], [8.194, 0.169, 10.724], [13.267, 13.648, 9.867], [7.325, 1.392, 5.274], [3.376, 2.869, 6.072], [7.658, 9.53, 2.517], [9.545, 9.903, 4.594], [13.167, 9.448, 12.928], [2.81, 3.764, 10.041], [0.561, 6.857, 3.528]]}}, "run_times": ["melt and quench on a learned NEP in LAMMPS, and an anneal on PET-MAD-S 1.6, 6 runs (100 atoms): 816 to 1,873 s each on 4 vCPUs (AMD EPYC).", "r²SCAN+rVV10 relaxation in VASP, 6 runs (100 atoms): 848 to 1,778 s each on 16 vCPUs (AMD EPYC, Intel Xeon).", "a step, with no result, 4 runs: 107 to 150 s each on 16 vCPUs (AMD EPYC).", "r²SCAN+rVV10 elastic constants in VASP, with no result, 2 runs: 979 to 1,595 s each on 16 vCPUs (AMD EPYC, Intel Xeon).", "HSE06 levels in VASP, 4 runs (100 atoms): 183 to 316 s each on 16 vCPUs (AMD EPYC, Intel Xeon).", "r²SCAN optical spectrum in VASP, 4 runs (100 atoms): 618 to 1,442 s each on 16 vCPUs (AMD EPYC).", "r²SCAN+rVV10 elastic constants in VASP, 4 runs (100 atoms): 631 to 2,516 s each on 16 vCPUs (AMD EPYC, Intel Xeon)."]}